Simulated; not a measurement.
{"formula": "Ca3WO6", "space_group": "R-3", "property": "point defect", "of": {"defect": "Sm on Ca's site"}, "method": {"name": "r²SCAN supercell at one k-point, searched from several starting structures in PBEsol, corrected for its size, and set against HSE06's band edges, with the 4f electrons of Sm held in the core, as many as Sm³⁺ has", "program": "VASP 6.6.1, with our DFT code for the band edges and the permittivity, and pydefect 0.10.1 for the correction", "known_error": "This sort of defect wasn't checked systematically, but donors' levels deeper than 0.1 eV were 0.4 eV from measured ones on average, and anion vacancies' 0.6 eV; any level at which the 4f shell of Sm gains or loses an electron is missing, and so is any charge that needs one; formation energies were 0.5 eV off for Schottky and Frenkel pairs, nearly all in halides, and a like calculation of neutral oxygen vacancies was 0.8 eV off."}, "notes": ["Charges from +1 to −1 were calculated, in a supercell of 80 atoms whose images lie 11.0 Å apart. There, at one mean-value k-point, away from Γ, VASP relaxed ten defect structures with PBEsol, and then, with r²SCAN, the best at each charge that the defect held. A relaxation stops, often at its first step in the second functional, once it is predicted to gain under 4 meV more in the first or 8 meV in the second, and that gain is counted. One that runs out of steps may have up to 50 meV left. The size correction (after Kumagai and Oba) uses a static permittivity of 12.3 to 14.2 by axis.", "Only the nearest neighbours are listed, so longer bonds may be left out. In such a compound of W, HSE06's gap may be too wide as well as too narrow, and the levels' depths err with it. The edges' error also passes into the formation energies of charged states, and of those with a shallow or localised carrier.", "The remaining notes are on the crystal's structure and ground state.", "In a wide-gap oxide of Ti, V, Nb, Ta, Mo or W, the gap in r²SCAN is typically 0 to 15% below the measured edge of absorption, by our tests."], "caution": "Some of these results are doubtful; see the notes after them.", "values": {"host_band_gap_eV": 4.88, "stable_charges": [1, 0], "further_charges_may_be_stable": true, "transition_levels": [{"charges": "+1/0", "above_valence_band_eV": 3.76, "below_conduction_band_eV": 1.11, "kind": "electron localised at the defect"}], "formation_energy_with_fermi_level_at_valence_band_top_eV": {"+1": -3.41, "0": 0.35}, "formation_energy_with_fermi_level_in_mid_gap_eV": -0.97, "growth_for_these_energies": {"favours_the_defect": "most", "chemical_potentials_from_elements_at_0_K_eV": {"Sm": -3.78, "Ca": -2.83}, "in_equilibrium_with": ["elemental W", "solid Sm₆WO₁₂ (structure by analogy)"]}, "unpaired_electrons_outside_4f_shells": {"+1": 0, "0": 1}, "capture_of_a_carrier": {"charge_before": 0, "captures": "hole", "zero_phonon_line_eV": 3.76, "relaxation_energy_eV": 0.93, "mean_phonon_energy_meV": 82, "huang_rhys_factor": 11.3, "classical_barrier_to_nonradiative_capture_eV": 2.16, "emission_peak_if_radiative_eV": 2.83, "emission_width_at_300_K_eV": 0.68}}, "structure": {"cell": {"a": 9.358, "c": 10.968}, "sites": [["Ca", "18f", 0.0415, 0.2697, 0.2057], ["W", "3a", 0, 0, 0], ["W", "3b", 0, 0, 0.5], ["O", "18f", 0.0261, 0.1773, 0.896], ["O", "18f", 0.0275, 0.1852, 0.4039]], "relaxed_in": "r²SCAN", "starting_structure": "a calculated one from the Alexandria database"}, "ground_state": {"method": "r²SCAN", "program": "our DFT code", "energy_above_hull_meV_per_atom": 0, "magnetic_order": "none"}, "notes_on_the_results": {"notes": ["Aligned by the mean electrostatic potential, HSE06's valence-band top lies 0.71 eV below r²SCAN's, and its conduction-band bottom 0.45 eV above r²SCAN's, whose gap is 3.71 eV with the supercell's settings. These values leave out spin–orbit coupling, which narrows the ground state's gap by 0.07 eV. Unless it is said below, a deep level stays put while those edges move, so its depth changes by that edge's shift.", "At the level (+1/0) the electron is localised on a single W (one with 6 O neighbours). Its energy is taken from the orbital that it fills, in the distorted cell with that orbital empty, since r²SCAN would spread it out, and moves with the conduction-band bottom from r²SCAN to HSE06. It isn't known whether the defect can turn negative, since no starting structure put a second electron into the first one's distortion.", "At a charge of +1, it has 6 O at 2.27 to 2.37 Å, where Ca had 6 O at 2.29 to 2.44 Å. At a charge of 0 the defect has the localised electron. 71% of its orbital is on one W, with 13% in all on two O nearby. The W's 6 bonds to O, of 1.90 to 1.97 Å, lengthen by between 0.01 and 0.08 Å.", "At a charge of 0 the defect can capture a hole from the valence-band top, which frees 3.76 eV. The atoms then move, by 1.3 amu^½ Å in mass-weighted distance, and give 0.93 eV to phonons, so the emission peaks at 2.83 eV. Of that relaxation, 0.33 eV is the correction for the cell's size, mostly for the ions' polarisation beyond it. The motion and its forces are only those within the cell. By the forces that set off that motion, the phonons' mean energy is 82 meV, and so the Huang–Rhys factor is 11. That makes the band 0.65 eV wide at half its height in the cold, and 0.68 eV at 300 K. The two states' parabolas cross 2.2 eV up, which is the classical barrier to capture without light. Any error in HSE06's gap passes into these energies. Stiff modes rule the phonons' mean energy, so the Huang–Rhys factor is a lower bound. This isn't the light of a transition within Sm's own d or f shells, which wasn't calculated. The hole is taken from its band's edge, though by this method it first traps itself in this crystal, by 0.87 eV, which would lower the zero-phonon line by as much. In our tests in GaN, this method's emission peaks were 0.15 to 0.9 eV too low.", "The 4f electrons of Sm are held in the core, so any band edge, level or trapping that they would bring is left out. At a charge of −1 the extra electrons spread widely from each of the search's usual starting structures that settled in PBEsol, whose conduction band lies too low. So four distorted starting structures were relaxed again at a k-point where that band lies 0.10 eV higher. None gave a settled structure with those electrons localised in the gap. A DX centre isn't ruled out.", "By this method an electron also traps itself in the perfect crystal, by 0.63 eV, so no more than the rest of its depth binds it to the defect.", "O₂ is taken as no richer than at 1000 K and 1 bar, and all else is at 0 K. With the Fermi level less than 3.41 eV above the valence-band top its energy is below zero, so it would form until it had pushed the Fermi level back."]}, "run_times": {"this_property": ["Our DFT code, r²SCAN single point (20 atoms, 54 k-points): 12 s on 4 vCPUs (AMD EPYC).", "Our DFT code, HSE06 single point with band energies (20 atoms, 3×3×3 k-mesh, bands at 2 k-points): 48 s on 16 vCPUs (AMD EPYC).", "Our DFT code, r²SCAN single point with band energies (20 atoms, 81 k-points, bands at 4 k-points): 12 s on 4 vCPUs (AMD EPYC).", "Our DFT code, r²SCAN DFPT Γ-point phonons, permittivity and Born charges with their ground state (20 atoms, 54 k-points, further k-points of its own for the field's response): 42 s on 16 vCPUs (AMD EPYC).", "pydefect, finite-size charge corrections, 17 runs: 2 to 4 s each on 4 vCPUs (Intel Xeon), summing to 48 s.", "Its runs, timed or not, include those on the perfect crystal, and any on an element, but not those behind its hull of competing phases."]}}